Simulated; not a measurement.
{"formula": "Ti2C", "space_group": "Fd-3m", "property": "shifts of the vibrations at Γ with pressure", "method": {"name": "harmonic modes at Γ, from force constants by perturbation theory in r²SCAN, in cells with 2% less and more volume, with the shape and atoms relaxed", "program": "The DFT code, with our own scripts for the modes and their slopes", "known_error": "In our only test on a metal, Sb, the slope was nearly twice the measured one, while in 14 insulators without moments, half of 62 measured slopes, all under 10 cm⁻¹ per GPa, were met within 0.4."}, "notes": ["A Grüneisen parameter is −d ln ν/d ln V, and a slope is that times the frequency over the bulk modulus, both at zero pressure and 0 K.", "In our tests, two codes' Grüneisen parameters differed by up to 0.15 for lines above 170 cm⁻¹, and mostly by up to 0.4 for those from 90 to 150, and none under 90 was compared.", "The k-points can move a metal's low modes far: in our tests a denser mesh raised one by half in one metal, and made a large imaginary one real in another."], "caution": "Some of these results are doubtful; see the notes after them.", "structure": {"origin_choice": 2, "cell": {"a": 8.621}, "sites": [["Ti", "32e", 0.2437, 0.2437, 0.2437], ["C", "16c", 0, 0, 0]], "relaxed_in": "r²SCAN", "starting_structure": "a calculated one from the Materials Project"}, "values": {"highest_mode_slope_cm-1_per_GPa": 4.8, "highest_mode_gruneisen_parameter": 0.98, "least_gruneisen_parameter_of_modes_from_50_cm-1": 0.62, "modes": [{"frequency_cm-1": 247, "symmetry": "T2g", "allowed_in": "Raman", "gruneisen_parameter": 0.95, "slope_cm-1_per_GPa": 1.6, "kinetic_energy_and_motion": "Ti 100%"}, {"frequency_cm-1": 266, "symmetry": "Eg", "allowed_in": "Raman", "gruneisen_parameter": 0.74, "slope_cm-1_per_GPa": 1.3, "kinetic_energy_and_motion": "Ti 100%"}, {"frequency_cm-1": 276, "symmetry": "T1u", "allowed_in": "infrared", "gruneisen_parameter": 0.62, "slope_cm-1_per_GPa": 1.1, "kinetic_energy_and_motion": "Ti 96%"}, {"frequency_cm-1": 344, "symmetry": "T2g", "allowed_in": "Raman", "gruneisen_parameter": 1.05, "slope_cm-1_per_GPa": 2.4, "kinetic_energy_and_motion": "Ti 100%"}, {"frequency_cm-1": 369, "symmetry": "A1g", "allowed_in": "Raman", "gruneisen_parameter": 0.66, "slope_cm-1_per_GPa": 1.6, "kinetic_energy_and_motion": "Ti 100%"}, {"frequency_cm-1": 581, "symmetry": "T2u", "allowed_in": "neither Raman nor infrared", "gruneisen_parameter": 1.11, "slope_cm-1_per_GPa": 4.3, "kinetic_energy_and_motion": "C 90%; stretches Ti–C"}, {"frequency_cm-1": 602, "symmetry": "T1u", "allowed_in": "infrared", "gruneisen_parameter": 0.94, "slope_cm-1_per_GPa": 3.8, "kinetic_energy_and_motion": "C 92%; stretches Ti–C"}, {"frequency_cm-1": 622, "symmetry": "Eu", "allowed_in": "neither Raman nor infrared", "gruneisen_parameter": 1.01, "slope_cm-1_per_GPa": 4.2, "kinetic_energy_and_motion": "C 92%; stretches Ti–C"}, {"frequency_cm-1": 698, "symmetry": "T1u", "allowed_in": "infrared", "gruneisen_parameter": 0.87, "slope_cm-1_per_GPa": 4.1, "kinetic_energy_and_motion": "C 93%; stretches Ti–C"}, {"frequency_cm-1": 721, "symmetry": "A2u", "allowed_in": "neither Raman nor infrared", "gruneisen_parameter": 0.98, "slope_cm-1_per_GPa": 4.8, "kinetic_energy_and_motion": "C 97%; stretches Ti–C"}], "other_modes_as_cm-1_and_gruneisen_parameter": [[225, 0.73], [243, 0.95], [261, 0.95], [330, 0.72]], "bulk_modulus_GPa": 148}, "ground_state": {"method": "r²SCAN", "program": "dft", "energy_above_hull_meV_per_atom": 5, "magnetic_order": "none"}, "notes_on_the_results": {"notes": ["If it's really a metal, free electrons largely hide the infrared lines.", "A separate calculation of its harmonic spectrum, by frozen waves, found no imaginary mode at its own wavevectors."]}, "run_times": {"this_property": ["r²SCAN relaxation in a fixed cell, 3 runs (12 atoms, 8×8×8 k-mesh): from 9 s (1 step) to 14 s (3 steps) on 16 vCPUs, summing to 36 s.", "r²SCAN DFPT Γ-point phonons with their ground state, 3 runs (12 atoms, 8×8×8 k-mesh): 2.1 to 4.5 min each on 16 vCPUs, summing to 10 min.", "Together these used 2.8 vCPU-hours."]}}